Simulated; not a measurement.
{"title": "Mo dissolved in Ir", "series": ["Guests in Ir, on the host's site", "Mo in elemental metals, on the host's site"], "method": "Plane-wave PAW DFT in our DFT code, in a neutral periodic cell of the ideal crystal, of fixed size, at 0 K, with no zero-point energy or spin–orbit coupling. The learned potential PET-OMat-S 1.0 proposed starting structures, and gives none of the values. r²SCAN relaxed them with quicker settings: a 2×2×2 k-mesh, a smearing of 0.2 eV, coarser grids, larger cores for a host's late metals, and plane waves that fade out around 390 eV. r²SCAN's energies are single points at those structures, on a 6×6×6 mesh (interpolated from a coarser one) with that cutoff at 570 eV and a search for lower electronic and magnetic states, and are extrapolated from a smearing of 0.1 eV to none. PBEsol, RPBE and optB86b-vdW gave single points on the coarse mesh, with spin only where r²SCAN has moments and with those structures stretched to each one's own lattice, and take r²SCAN's correction for the mesh.", "definitions": "A solution energy is that of putting one guest atom in the crystal, and is positive where that costs energy. The guest comes from body-centred cubic Mo. A removed host atom joins the host. A relaxation volume is by how much the defect would swell a free crystal, from the cell's pressure. The strain energy is roughly what that swelling would take off the solution energy, and hasn't been taken off. A route's highest saddle includes the making of any vacancy, and so is its activation energy in equilibrium, along its easiest direction. Routes and sites that aren't listed aren't compared, and may be lower.", "known_errors": "These solution energies haven't been checked against measurements. In metals, solutes' activation energies by vacancies were on average 6% off the measured ones, and their differences 74%. That misses our mark for the differences. In tests, a final mesh 1.6 times as dense moved 9 solution energies by 0.03 eV on average (0.9% of their size, and 0.06 eV at most). Cells of twice the size moved 15 solution energies by 0.05 eV on average (1.4% of their size, and 0.19 eV at most). VASP in our DFT code's place moved 9 solution energies by 0.01 eV on average (0.3% of their size, and 0.03 eV at most).", "doubts": ["Some of these results are doubtful; see the notes after them."], "host": {"name": "Ir", "structure": "face-centred cubic", "space_group": "Fm-3m (225)", "r²SCAN lattice constants, Å": [3.845, 3.845, 3.845], "r²SCAN bulk modulus, GPa": 377, "supercell": "108 sites, at least 11.53 Å from their images"}, "sites": {"on the Ir site": {"solution energy, eV": {"r²SCAN": -1.29, "PBEsol": -1.31, "RPBE": -1.23, "optB86b-vdW": -1.28}, "agreement": "r²SCAN, PBEsol, RPBE and optB86b-vdW put it from -1.31 to -1.23 eV, a spread of 6% of r²SCAN's value.", "in r²SCAN": {"guest's nearest atoms' distances, Å": {"Ir": [2.7, 2.7, 2.7, 2.7, 2.7, 2.7, 2.7, 2.7, 2.7, 2.71, 2.71, 2.71]}, "guest's Bader charge, e": 1.23, "guest's Bader volume, Å³": 11.2, "guest's moment, μB": 0.0, "relaxation volume, Å³": 0.9, "those distances in the perfect crystal, Å": {"Ir": [2.72, 2.72, 2.72, 2.72, 2.72, 2.72, 2.72, 2.72, 2.72, 2.72, 2.72, 2.72]}, "guest's distance from the site, Å": 0.0, "largest move of a host atom, Å": 0.02, "strain energy of the fixed cell, eV": 0.0, "atoms around the guest (x y z from it, Å)": "Ir 0.00 1.91 1.91; Ir 1.91 0.00 1.91; Ir 1.91 1.91 0.00; Ir 1.91 -1.91 0.00; Ir 0.00 -1.91 1.91; Ir -1.91 0.00 1.91; Ir 1.91 0.00 -1.91; Ir 0.00 1.91 -1.91; Ir -1.91 1.91 0.00; Ir 0.00 -1.91 -1.91; Ir -1.91 -1.91 0.00; Ir -1.91 0.00 -1.91"}}}, "compared": {"each route's highest saddle over the guest on its lowest site, eV": {"by vacancies": {"r²SCAN": 4.61, "PBEsol": 4.91, "RPBE": 4.24, "optB86b-vdW": 4.66}}}, "notes_on_the_results": {"doubts": ["The route by vacancies has doubts, which its own record lists."]}, "run_times": ["r²SCAN relaxation of the perfect supercell, in our DFT code (108 atoms): 62 s on 16 vCPUs (AMD EPYC).", "r²SCAN single points at the full cutoff, on the fine mesh with a search for lower electronic states, and on the coarse mesh, in our DFT code, 2 runs (108 atoms): 1,034 to 1,380 s each on 16 vCPUs (AMD EPYC).", "single points in PBEsol, RPBE, optB86b-vdW, in our DFT code, 2 runs (108 atoms): 226 to 348 s each on 8 vCPUs (AMD EPYC).", "relaxations of a reference crystal or molecule in each functional, in our DFT code, 4 runs (1 atoms): 8 to 16 s each on 8 vCPUs (AMD EPYC, Intel Xeon).", "a search for single sites' forms with the learned potential PET-OMat-S 1.0, which only proposes structures (108 atoms): 53 s on 4 vCPUs (AMD EPYC).", "r²SCAN relaxations of one site, in our DFT code (108 atoms): 174 s on 8 vCPUs (AMD EPYC)."]}